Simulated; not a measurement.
{"formula": "CuV3O8", "space_group": "P-1", "property": "infrared spectrum", "method": {"name": "PBEsol+U (U = 7 eV on Cu and 2.4 eV on V), from the harmonic vibrations at Γ and the Born charges", "program": "dft", "known_error": "In our tests of r²SCAN on 200 measured infrared and Raman lines of 41 crystals, half of the frequencies were within 1.6% and nine in ten within 7%, soft ones worst, but no intensity was compared with a measurement; none of those tests was in PBEsol+U."}, "notes": ["By symmetry, the optical modes are 15Ag, seen in Raman spectra alone; and 18Au, seen in infrared spectra alone.", "The lines are at their harmonic, transverse frequencies. Stability away from Γ wasn't calculated. Only some are described one by one, mostly the strongest. Intensities are areas, averaged over directions and for a mole of the formula as it's written. A relative one has the largest as 100, and is null where symmetry forbids the line. Only the main shares of the kinetic energy are given. A line with no motion named may still stretch bonds.", "The remaining notes are on the crystal's structure and ground state.", "r²SCAN binds monovalent Cu in oxides too weakly against divalent Cu and the metal, by about 0.1 eV for each Cu atom in our test against measurement. So it makes Cu₂O unstable against CuO and Cu, though the real one is stable.", "r²SCAN can choose the wrong magnetic order, or give one to a crystal that really has none."], "caution": "The crystal's structure or ground state is in some doubt; see the notes after the results.", "values": {"infrared_active_lines": 18, "strongest_line_cm-1": 639, "its_intensity_km_per_mol": 4163, "total_intensity_km_per_mol": 18563, "highest_polar_longitudinal_frequency_cm-1": 984, "lines": [{"frequency_cm-1": 103, "symmetry": "Au", "relative_intensity": 0, "raman_active": false, "kinetic_energy": "Cu 66%, O 22%"}, {"frequency_cm-1": 280, "symmetry": "Au", "relative_intensity": 21, "raman_active": false, "kinetic_energy": "O 55%, V 34%"}, {"frequency_cm-1": 312, "symmetry": "Au", "relative_intensity": 52, "raman_active": false, "kinetic_energy": "O 49%, V 34%, Cu 17%"}, {"frequency_cm-1": 438, "symmetry": "Au", "relative_intensity": 43, "raman_active": false, "kinetic_energy": "O 76%, V 19%", "motion": "stretches V–O"}, {"frequency_cm-1": 467, "symmetry": "Au", "relative_intensity": 20, "raman_active": false, "kinetic_energy": "O 77%, V 19%", "motion": "stretches V–O"}, {"frequency_cm-1": 639, "symmetry": "Au", "relative_intensity": 100, "raman_active": false, "kinetic_energy": "O 56%, V 44%", "motion": "stretches V–O"}, {"frequency_cm-1": 711, "symmetry": "Au", "relative_intensity": 58, "raman_active": false, "kinetic_energy": "O 76%, V 24%", "motion": "stretches V–O"}, {"frequency_cm-1": 822, "symmetry": "Au", "relative_intensity": 56, "raman_active": false, "kinetic_energy": "O 71%, V 29%", "motion": "stretches V–O"}, {"frequency_cm-1": 920, "symmetry": "Au", "relative_intensity": 31, "raman_active": false, "kinetic_energy": "O 87%", "motion": "stretches V–O"}, {"frequency_cm-1": 929, "symmetry": "Ag", "relative_intensity": null, "raman_active": true, "kinetic_energy": "O 82%, V 18%", "motion": "stretches V–O"}], "all_absorbing_lines_cm-1": [103, 151, 179, 207, 226, 237, 280, 309, 312, 347, 398, 423, 438, 467, 639, 711, 822, 920], "their_relative_intensities": [0, 4, 2, 5, 18, 0, 21, 5, 52, 1, 17, 13, 43, 20, 100, 58, 56, 31]}, "structure": {"cell": {"a": 4.88, "b": 5.185, "c": 6.545, "alpha": 82.53, "beta": 88.49, "gamma": 66.71}, "sites": [["Cu", "1a", 0, 0, 0], ["V", "1b", 0, 0, 0.5], ["V", "2i", 0.3659, 0.3227, 0.7257], ["O", "2i", 0.2162, 0.2367, 0.939], ["O", "2i", 0.2323, 0.2128, 0.536], ["O", "2i", 0.2357, 0.8512, 0.2595], ["O", "2i", 0.2532, 0.6918, 0.6779]], "relaxed_in": "r²SCAN", "starting_structure": "a calculated one from the Open Quantum Materials Database"}, "ground_state": {"method": "r²SCAN", "program": "dft", "energy_above_hull_meV_per_atom": 27, "magnetic_order": "ferrimagnetic"}, "notes_on_the_results": {"notes": ["Perturbation theory here doesn't take r²SCAN with spin, so the crystal was relaxed again in PBEsol+U, with a U of 7 eV on Cu and 2.4 eV on V. These results are for that crystal, and the structure that is given is the one from which it began. The new cell is 0.8% larger, and its gap on the k-mesh is 0.84 eV.", "The Born charges, as means over directions and each element's atoms, are 2.18 for Cu, 5.22 for V and −2.23 for O.", "The remaining notes are on the crystal's structure and ground state.", "The crystal's relaxation began in space group C2/m with 12 atoms in the primitive cell, and didn't keep that symmetry.", "Without a U, the gap in r²SCAN of a compound with moments on an open d shell can be several times too narrow."]}, "run_times": {"this_property": ["PBEsol+U single point, 5 runs (spin-polarised): from 14 s (24 atoms, 36 k-points) to 77 s (24 atoms, 144 k-points) on 16 vCPUs, summing to 3.5 min.", "PBEsol+U single point, 2 runs (24 atoms, 18 k-points, spin-polarised, light settings): 8 to 10 s each on 4 vCPUs (AMD EPYC).", "PBEsol+U search for the lowest filling of the orbitals, 2 runs (24 atoms, 12 k-points, spin-polarised, light settings): 8 to 51 s each on 4 vCPUs (AMD EPYC).", "PBEsol+U relaxation (24 atoms, 72 k-points, spin-polarised, 8 steps): 4.2 min on 16 vCPUs (Intel Xeon).", "PBEsol+U single point with band energies, 3 runs (12 atoms, 252 k-points, spin-polarised): from 28 s (bands at 15 k-points) to 34 s (bands at 396 k-points) on 16 vCPUs, summing to 91 s.", "PBEsol+U DFPT Γ-point phonons, permittivity and Born charges with their ground state (12 atoms, 168 k-points, 192-point k-mesh for the field's response in a reduced basis, spin-polarised): 46 min on 16 vCPUs (Intel Xeon).", "Together these used 15 vCPU-hours."]}}